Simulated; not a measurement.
{"property": "adsorption energy", "adsorbate": "Ru(dmbd)(CO)3", "adsorbate_name": "tricarbonyl(2,3-dimethylbutadiene)ruthenium", "adsorbate_formula": "C9H10O3Ru", "surface": "TiN(111), with a full layer of NH in the places of the next N", "series": ["Adsorption of compounds of Ru on TiN(111), with a full layer of NH in the places of the next N, changing the ligands", "Adsorption of Ru(dmbd)(CO)3 on TiN(111), changing how the surface is ended"], "definition": "The energy of the slab with one adsorbate, less those of the relaxed clean slab and the free adsorbate, so that a negative one means binding. It has no zero-point, thermal or spin–orbit term.", "method": "Plane-wave PAW DFT, with a dipole correction and Gaussian smearing of 0.2 eV, extrapolated to none. r²SCAN+rVV10 relaxed the slabs at a cutoff of 570 eV with a shifted 2×2 mesh, and their energies are single points with a shifted 3×3 mesh. rev-vdW-DF2 and vdW-DF2 each relaxed the lowest structure and its references again, with no search of its own (so a looser form may be lower in it) and with the slab scaled to its own lattice, at 510 eV (570 for vdW-DF2). The free adsorbate is in a box, at Γ with 0.01 eV of smearing, relaxed from a conformer that the learned potential OrbMol chose. The DFT code's cutoffs are the middle of a smooth edge, and its single points have its search for lower electronic states. The slab's runs have no spin, and that with the adsorbate was tested for a magnetic state.", "slab": "The slab was cut from the bulk crystal, with 7 atomic layers, of which 4 are Ti. The lowest 3 are held at the bulk's places. A held layer of O covers its back. Its cell has 48 Ti, 48 N, 12 H and 12 O, and one adsorbate on one side, which is 1.08 per nm².", "search": "The learned potential PET-MAD with D3 and another learned potential proposed poses from 240 starts and 48 further moves. DFT took a few steps in 14 trials, and went on to relax 4. The search was for the whole molecule, and didn't look for its reactions, whose products may lie much lower. A further search with PET-MAD, from 80 more starts, let the molecule's ligands slip on its metal, and DFT's trials include its best whole poses. Starts were put in contact, so a barrier may lie between the gas and a structure here.", "known_errors": "This sort of face wasn't checked against measurements. On others r²SCAN+rVV10 mostly bound small adsorbates too strongly, with mean errors of 23% for atoms, radicals and CO on bare metals, 31% for other molecules there and 41% on bare conducting compounds. Against the RPA on its own structures, on Cu, Ru, Mo and TiN, r²SCAN+rVV10 bound molecules more strongly by 0.42 eV on average (44%, in 38 cases), and atoms and radicals by 0.45 eV (12%, in 17). rev-vdW-DF2 did so by 21% and 13%. In 70 random cases, two searches that were at least as thorough as this one differed by over 0.05 eV in five (by up to 1.2 eV, or about 50%), and in a sixth only one of them found a minimum with the molecule whole. So a lower structure is missed in a few per cent or more. In 25 cases, 1.3 to 2 times the area moved the energy by 0.02 eV on average (1%), and 0.19 at most. On ten metallic faces two more held layers moved CO's and O's energies by 0.06 eV on average (2%), and by 0.13 at most.", "notes": ["The full, ordered layer is an idealised ending."], "adsorption_energy_eV": {"r²SCAN+rVV10": -0.67, "rev-vdW-DF2": -0.55, "vdW-DF2": -0.6}, "agreement": "The 3 functionals agree on the sign. They span 0.12 eV, or 18% of r²SCAN+rVV10's value.", "log10_of_the_desorption_rate_per_s": {"about": "Only an estimate, which takes the binding energy for the barrier. Its prefactor of 1e16 per second is assumed, and could be off by two or three powers of ten. Each 0.1 eV of error in the energy is about another, and r²SCAN+rVV10 mostly binds too strongly, so the true rate is probably higher, and may lie outside the range. A reaction may come first.", "150 °C": {"r²SCAN+rVV10": 8, "range_over_the_functionals": [8, 9]}, "300 °C": {"r²SCAN+rVV10": 10, "range_over_the_functionals": [10, 11]}}, "in_r²SCAN+rVV10": {"geometry": {"about": "A bond here is a distance within 0.4 Å of the sum of two covalent radii, or 0.3 Å with H.", "binding": "No atom of it is within bonding distance of the surface. It accepts 1 hydrogen bond.", "hydrogen_bonds_ang": [{"surface N–H···O": 2.28}], "height_of_its_lowest_O_over_the_outermost_N_ang": 3.07, "largest_move_in_the_slab_but_for_H_ang": {"Ti": 0.03}, "shortest_distance_to_its_periodic_images_ang": 4.39}, "parts_of_the_energy_eV": {"straining_the_slab": 0.03, "straining_the_adsorbate": 0.01, "between_its_periodic_images_without_the_slab": -0.04, "joining_the_two_in_those_shapes": -0.67}, "rVV10's_term_within_the_whole_eV": -0.52, "bader_charges_e": {"net_on_the_adsorbate's_atoms": -0.02, "at_its_closest_bonds_before_and_after": {"surface H (which had bonds to 1 N)": [0.35, 0.38], "adsorbate O (which had bonds to 1 C)": [-1.2, -1.21]}}, "dipole_of_the_free_adsorbate_debye": 3.46, "work_function_clean_and_covered_eV": [2.49, 2.73], "other_relaxed_structures": [{"binding": "No atom of it is within bonding distance of the surface, and it has no ordinary hydrogen bond.", "energy_from_the_same_zero_eV": -0.67}], "structure": {"about": "In Å, from the slab's nearest atom, with z along the outward normal.", "cell_ang": [[10.347, 0.0, 0.0], [-5.174, 8.961, 0.0], [0.0, 0.0, 31.0]], "adsorbate": ["Ru 2.13 -2.91 3.65", "C 2.32 -0.90 4.53", "C 1.48 -0.81 3.37", "C 1.84 0.09 2.22", "C 0.33 -1.64 3.36", "C -0.62 -1.69 2.20", "C 0.15 -2.49 4.51", "H 3.28 -0.38 4.48", "H 1.89 -0.91 5.52", "H 2.91 0.32 2.24", "H 1.61 -0.34 1.24", "H 1.30 1.03 2.30", "H -0.14 -1.58 1.23", "H -1.36 -0.88 2.30", "H -1.18 -2.63 2.20", "H -0.64 -3.23 4.44", "H 0.29 -2.09 5.51", "C 3.77 -2.73 2.68", "O 4.78 -2.56 2.16", "C 1.51 -4.41 2.64", "O 1.09 -5.32 2.08", "C 2.80 -3.85 5.17", "O 3.18 -4.38 6.11"], "nearest_atoms_of_the_slab": ["H 0.00 0.00 0.00", "H 0.12 -3.26 0.02", "H 2.75 -1.72 0.03", "H 5.29 -3.13 0.01", "H 2.71 1.39 0.02", "H 0.13 -6.12 0.01", "N 0.10 -0.13 -1.00", "H -2.53 -1.64 0.02", "H 2.69 -4.65 0.02", "N 0.11 -3.14 -0.99", "N 2.70 -1.64 -0.98", "N 2.70 1.36 -1.00", "H 0.10 2.86 0.02", "N -2.48 -1.64 -0.99", "H -2.49 -4.64 0.02", "H 5.29 -0.17 0.02", "N 5.28 -3.13 -1.00", "N 0.11 -6.12 -1.00", "H -2.51 1.36 0.02", "Ti 0.97 -1.63 -2.04", "N 2.70 -4.63 -1.00", "Ti 0.98 1.36 -2.07", "Ti 3.56 -0.14 -2.06"]}}, "as_the_other_functionals_relaxed_it": {"rev-vdW-DF2": {"lattice_longer_by_percent": 0.1, "binding": "No atom of it is within bonding distance of the surface, and it has no ordinary hydrogen bond.", "distance_from_its_O_to_H_ang": 2.33}, "vdW-DF2": {"lattice_longer_by_percent": 2.5, "binding": "No atom of it is within bonding distance of the surface, and it has no ordinary hydrogen bond.", "distance_from_its_O_to_H_ang": 2.37}}, "orbital_levels_from_the_vacuum_eV": {"about": "An empty level within 1.2 eV of the vacuum is left out.", "r²SCAN+rVV10": {"free_adsorbate": {"highest_filled": -5.77, "lowest_empty": -1.55}}}, "runs_below": "They are those on the slab with its adsorbate, and any that ran out of memory. The references' had like inputs, and are left out with their warnings. The first steps were stopped after six on purpose, which the DFT code can call a failure.", "run_times": ["relaxations with a learned potential, and not DFT (143 atoms): 46 s on one shared H100.", "search for poses with the learned potential PET-MAD-S 1.6.0 and D3, 2 runs (143 atoms): 1,228 to 2,072 s each on 16 vCPUs (AMD EPYC, Intel Xeon).", "r²SCAN+rVV10 first steps from several poses in the DFT code, 4 runs (143 atoms): 533 to 2,208 s each on 8 vCPUs (AMD EPYC, Intel Xeon).", "r²SCAN+rVV10 relaxation, 4 runs (143 atoms): 99 to 553 s each on 8 vCPUs (AMD EPYC, Intel Xeon).", "r²SCAN+rVV10 single point (143 atoms): 913 s on 16 vCPUs (AMD EPYC).", "r²SCAN+rVV10 single point, 2 runs (143 atoms): 557 to 578 s each on 8 vCPUs (AMD EPYC).", "run in the DFT code that needed more memory: 398 s on 8 vCPUs (AMD EPYC).", "rev-vdW-DF2 relaxation (143 atoms): 474 s on 8 vCPUs (AMD EPYC).", "rev-vdW-DF2 single point (143 atoms): 465 s on 8 vCPUs (Intel Xeon).", "vdW-DF2 relaxation (143 atoms): 579 s on 8 vCPUs (AMD EPYC).", "vdW-DF2 single point (143 atoms): 309 s on 16 vCPUs (Intel Xeon)."]}